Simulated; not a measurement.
{"material": "amorphous SiO₂/largely crystalline HfO₂ with an oxide layer of 50% In and 50% Zr", "family": "dipole layers between amorphous silica and largely crystalline hafnia", "design": {"dopant": "Zr", "codopant": "In", "share": 50}, "added_cations_1e14_per_cm2": {"In": 3.63, "Zr": 3.63}, "method": "Learned potentials made this structure. NEP89 quenched the two films, and PET-MAD relaxed them, and then, with every mass set to 25 u, melted the middle of the stack at 5000 K, held it at 3200 K for 4.5 ps, cooled it to 1400 K in 9 ps and then to 100 K, and relaxed it. r²SCAN at 500 eV (PAW, Γ point, dipole correction) then relaxed it for up to 12 steps, towards 0.12 eV/Å. Atoms tagged 0 stayed where the potentials put them, and those tagged 2 moved as one body. The undoped stacks' and crystalline oxides' values were calculated beforehand in the DFT code, with the same PAW files. A threshold shift is the vacuum step of a blank, which is the same stack with a layer of HfO₂, less this stack's.", "check_against_measurements": "This method missed its check: for six elements, differences between mean shifts were 0.32 V off, where 0.25 was allowed and predicting no change gives 0.44. That supports a large change's direction, and not its size. The other quantities are unchecked. No measured shift was compared for In. No measured shift was compared for Zr.", "limits": "There is no silicon channel, gate metal or fixed charge, and the layer was put at the interface by hand. The potentials have no explicit long-range electrostatics. PET-MAD's energies favour large dipoles more than r²SCAN's do, so it probably exaggerates differences between layers. The slab's free faces can set its gap. The melt's height is fixed by an assumed volume for each oxide, which the added thickness mostly repeats.", "note": "This is one small glass. Its step scatters from glass to glass by 0.6 to 1.2 V, depending on the layer, so only the mean of many is a prediction. A state's shares are as the DFT code divides it among the atoms, and another division would give other shares.", "zero_of_the_shifts": "The blank only adds HfO₂ to HfO₂, which should shift nothing, yet its vacuum step lies 0.26 ± 0.05 V from that of the stack with no layer, for an unknown cause. So the zero of these shifts is unsure by about that much, and those from the blank were mostly more negative than the measured ones. This layer's mean shift is negative from the blank and positive from the stack with no layer, so the calculation doesn't show which way it moves a threshold.", "threshold_shift_of_all_cells_V": {"mean": -0.121, "standard_error": 0.066, "cells": 128, "mean_from_the_stack_with_no_layer": 0.144}, "r2SCAN": {"vacuum_step_hafnia_less_silica_eV": -1.43, "slab_gap_eV": 3.647, "highest_filled_state_shares": {"O": 0.95, "Si": 0.0, "Hf": 0.05, "In": 0.0, "Zr": 0.0}, "lowest_empty_state_shares": {"O": 0.56, "Si": 0.03, "Hf": 0.09, "In": 0.27, "Zr": 0.05}, "threshold_shift_V": -0.428, "largest_force_left_eV_per_angstrom": 0.096, "dopants": {"In": {"effective_coordination_number": 4.81, "oxygen_bond_angstrom": 2.135, "share_of_its_oxygens_on_Si": 0.45, "share_of_its_oxygens_on_Hf": 0.7}, "Zr": {"effective_coordination_number": 4.52, "oxygen_bond_angstrom": 2.034, "share_of_its_oxygens_on_Si": 0.59, "share_of_its_oxygens_on_Hf": 0.41}}, "Si_O_Si_bridges": 39, "oxygens_on_one_Si": 18, "O_O_bonds": 0}, "structure_from_the_learned_potentials": {"cell_angstrom": [10.5, 10.5, 29.0], "elements": "O O Si O Si O O O O O Si Si O O O O O O O Si O O Si O O O O O Si O O O O Si O Si O Si O O Si O O O Si O O O Si O Si Si Si Si Si O O O O O O O O O Si Si Si Si O Si O Si Hf O O O Hf Hf O O O O O O Hf Hf O O O O O O O O O O O O O O O Hf Hf O O Hf Hf O O Hf Hf O O O Hf O O Hf Hf Hf O Hf O O O O O Hf O O Hf Hf O Hf O O O O Hf Hf O O Hf Hf O O O O In O Zr O Zr O O O In In O O In O Zr O O Zr", "tags": "0001001101111000001110110011010100000101011001001011111111001111100000001122122121212221211112212222221121111222212211221121211222112111121211121111111111111111111111", "positions_angstrom": [[3.497, 2.172, 6.245], [4.709, 10.22, 8.572], [0.591, 2.062, 8.607], [7.384, 2.535, 9.282], [2.102, 1.363, 6.255], [1.678, 7.81, 5.147], [0.787, 1.878, 10.211], [0.001, 0.948, 12.665], [9.574, 1.588, 8.263], [8.68, 0.68, 10.552], [6.949, 4.023, 9.692], [7.77, 2.457, 13.559], [5.74, 4.006, 10.761], [1.025, 2.388, 5.589], [9.637, 4.157, 6.338], [4.038, 8.484, 5.799], [7.383, 0.137, 8.214], [5.687, 0.768, 6.405], [4.57, 8.56, 10.661], [4.776, 4.954, 11.658], [10.238, 6.189, 10.442], [10.448, 8.305, 8.88], [4.578, 1.02, 9.533], [8.151, 4.727, 10.474], [1.365, 6.654, 7.527], [8.922, 6.267, 7.958], [8.154, 7.745, 10.069], [2.309, 7.693, 9.786], [2.509, 8.99, 5.905], [6.688, 8.96, 12.003], [2.26, 10.498, 5.38], [3.209, 1.308, 10.263], [4.19, 7.248, 8.176], [8.236, 1.189, 9.082], [9.948, 6.637, 5.612], [6.011, 10.142, 7.546], [7.526, 5.428, 5.918], [3.886, 7.375, 9.785], [5.747, 3.474, 6.32], [10.395, 5.938, 13.879], [4.978, 2.168, 6.859], [6.172, 2.641, 13.416], [8.036, 0.844, 13.13], [4.911, 2.234, 8.502], [9.001, 5.64, 6.466], [4.338, 10.176, 12.789], [5.216, 6.1, 6.28], [1.629, 1.094, 7.803], [9.192, 0.311, 12.035], [0.963, 3.523, 7.967], [1.373, 6.279, 14.617], [9.448, 7.065, 9.295], [5.31, 9.683, 11.574], [1.835, 1.006, 11.132], [5.961, 5.753, 14.421], [4.142, 6.009, 10.606], [3.807, 3.886, 12.363], [2.311, 1.686, 12.547], [6.573, 4.87, 8.372], [2.074, 9.091, 7.458], [1.695, 9.917, 11.308], [5.608, 0.607, 10.768], [8.899, 8.793, 14.783], [8.801, 3.418, 12.809], [8.054, 8.183, 11.628], [6.244, 4.941, 6.765], [4.938, 7.596, 6.807], [1.471, 7.997, 8.453], [6.199, 8.6, 7.08], [1.042, 6.544, 5.928], [1.518, 5.007, 5.645], [0.704, 3.779, 6.364], [9.224, 9.714, 18.681], [8.001, 2.217, 15.202], [6.263, 6.563, 22.038], [9.763, 4.04, 21.848], [3.391, 3.937, 16.274], [8.012, 5.447, 22.33], [8.008, 9.326, 23.784], [9.796, 1.243, 18.904], [6.262, 4.038, 21.846], [9.556, 7.675, 18.848], [2.762, 6.562, 22.039], [7.742, 5.409, 20.244], [4.512, 5.448, 22.33], [1.011, 0.2, 22.316], [8.015, 6.888, 23.85], [4.386, 5.265, 20.215], [9.761, 1.319, 22.03], [1.023, 7.177, 15.978], [4.601, 7.94, 19.981], [6.743, 4.775, 17.923], [2.721, 2.671, 17.789], [4.51, 9.327, 23.788], [4.512, 6.887, 23.853], [5.157, 2.603, 16.954], [6.259, 9.291, 21.834], [4.51, 4.074, 23.799], [9.762, 6.565, 22.028], [4.51, 1.632, 23.844], [9.762, 9.294, 21.832], [6.263, 8.037, 23.42], [3.089, 6.829, 19.717], [4.531, 2.797, 19.667], [2.762, 9.288, 21.834], [5.99, 9.301, 19.722], [9.61, 3.136, 19.846], [5.581, 10.19, 17.879], [0.459, 1.927, 16.084], [1.011, 5.448, 22.329], [9.762, 8.035, 23.415], [1.013, 4.074, 23.801], [1.011, 1.631, 23.847], [1.444, 5.501, 20.179], [2.762, 8.037, 23.421], [2.761, 1.314, 22.028], [4.973, 4.926, 15.424], [6.231, 3.966, 19.754], [9.762, 2.781, 23.428], [6.262, 2.78, 23.426], [8.957, 6.244, 16.64], [8.075, 0.022, 15.258], [8.01, 4.073, 23.802], [1.135, 2.608, 19.749], [2.76, 4.038, 21.845], [3.303, 2.384, 14.87], [1.869, 9.896, 14.803], [4.51, 0.198, 22.314], [1.007, 6.886, 23.85], [6.261, 1.315, 22.032], [4.383, 1.238, 18.309], [1.044, 1.354, 17.839], [8.011, 1.632, 23.848], [2.737, 3.831, 19.635], [8.118, 10.027, 17.134], [2.856, 5.206, 18.037], [9.786, 4.64, 18.574], [1.01, 9.326, 23.786], [2.066, 8.95, 16.664], [8.012, 0.201, 22.315], [7.683, 2.676, 19.753], [6.448, 7.199, 15.028], [8.069, 6.312, 18.469], [2.762, 2.78, 23.424], [6.744, 7.827, 18.234], [9.246, 9.19, 12.052], [2.038, 4.914, 15.191], [7.4, 4.968, 14.623], [2.458, 9.042, 12.983], [3.937, 8.3, 16.37], [5.805, 8.675, 16.49], [5.485, 5.809, 12.875], [4.24, 2.127, 13.161], [7.865, 10.1, 20.109], [2.292, 7.114, 13.587], [0.421, 9.904, 17.504], [6.785, 3.62, 16.223], [0.565, 6.24, 18.006], [8.234, 6.827, 12.558], [1.955, 7.794, 18.422], [1.25, 1.365, 14.334], [2.783, 0.161, 17.691], [9.327, 5.209, 11.929], [6.24, 10.086, 15.141], [4.656, 0.244, 20.155], [8.706, 6.854, 14.823]]}, "structure_after_r2SCAN": {"cell_angstrom": [10.5, 10.5, 29.0], "elements": "O O Si O Si O O O O O Si Si O O O O O O O Si O O Si O O O O O Si O O O O Si O Si O Si O O Si O O O Si O O O Si O Si Si Si Si Si O O O O O O O O O Si Si Si Si O Si O Si Hf O O O Hf Hf O O O O O O Hf Hf O O O O O O O O O O O O O O O Hf Hf O O Hf Hf O O Hf Hf O O O Hf O O Hf Hf Hf O Hf O O O O O Hf O O Hf Hf O Hf O O O O Hf Hf O O Hf Hf O O O O In O Zr O Zr O O O In In O O In O Zr O O Zr", "tags": "0001001101111000001110110011010100000101011001001011111111001111100000001122122121212221211112212222221121111222212211221121211222112111121211121111111111111111111111", "positions_angstrom": [[3.497, 2.172, 6.245], [4.709, 10.22, 8.572], [0.591, 2.062, 8.607], [7.38, 2.526, 9.29], [2.102, 1.363, 6.255], [1.678, 7.81, 5.147], [0.79, 1.958, 10.204], [-0.078, 0.913, 12.699], [9.574, 1.588, 8.263], [8.694, 0.652, 10.521], [6.93, 4.012, 9.685], [7.72, 2.438, 13.449], [5.703, 3.963, 10.727], [1.025, 2.388, 5.589], [9.637, 4.157, 6.338], [4.038, 8.484, 5.799], [7.383, 0.137, 8.214], [5.687, 0.768, 6.405], [4.559, 8.533, 10.646], [4.738, 4.931, 11.597], [10.22, 6.191, 10.418], [10.448, 8.305, 8.88], [4.599, 1.022, 9.527], [8.114, 4.748, 10.449], [1.365, 6.654, 7.527], [8.922, 6.267, 7.958], [8.121, 7.754, 10.012], [2.298, 7.69, 9.789], [2.509, 8.99, 5.905], [6.664, 8.952, 11.98], [2.26, 10.498, 5.38], [3.242, 1.36, 10.259], [4.19, 7.248, 8.176], [8.236, 1.189, 9.082], [9.948, 6.637, 5.612], [6.011, 10.142, 7.546], [7.526, 5.428, 5.918], [3.868, 7.355, 9.772], [5.747, 3.474, 6.32], [10.335, 5.936, 13.749], [4.978, 2.168, 6.859], [6.124, 2.663, 13.34], [7.942, 0.823, 13.026], [4.911, 2.234, 8.502], [9.001, 5.64, 6.466], [4.264, 10.177, 12.72], [5.216, 6.1, 6.28], [1.629, 1.094, 7.803], [9.158, 0.275, 12.008], [0.963, 3.523, 7.967], [1.316, 6.314, 14.444], [9.438, 7.075, 9.279], [5.284, 9.667, 11.554], [1.843, 1.054, 11.06], [5.942, 5.788, 14.297], [4.102, 5.964, 10.534], [3.754, 3.893, 12.322], [2.244, 1.717, 12.491], [6.573, 4.87, 8.372], [2.074, 9.091, 7.458], [1.638, 9.974, 11.162], [5.616, 0.586, 10.754], [8.867, 8.85, 14.658], [8.777, 3.372, 12.712], [8.019, 8.175, 11.572], [6.244, 4.941, 6.765], [4.938, 7.596, 6.807], [1.471, 7.997, 8.453], [6.199, 8.6, 7.08], [1.042, 6.544, 5.928], [1.518, 5.007, 5.645], [0.704, 3.779, 6.364], [9.091, 9.772, 18.558], [7.951, 2.218, 15.094], [6.057, 6.685, 21.806], [9.557, 4.162, 21.616], [3.321, 4.02, 16.129], [7.807, 5.57, 22.098], [7.802, 9.449, 23.551], [9.646, 1.285, 18.766], [6.057, 4.161, 21.614], [9.387, 7.741, 18.727], [2.556, 6.685, 21.807], [7.534, 5.523, 20.038], [4.306, 5.571, 22.098], [0.805, 0.322, 22.083], [7.81, 7.01, 23.618], [4.198, 5.377, 19.986], [9.556, 1.442, 21.798], [0.903, 7.224, 15.77], [4.391, 8.066, 19.798], [6.598, 4.876, 17.716], [2.583, 2.74, 17.607], [4.304, 9.45, 23.555], [4.306, 7.009, 23.621], [5.075, 2.694, 16.834], [6.054, 9.413, 21.602], [4.305, 4.196, 23.567], [9.557, 6.688, 21.796], [4.304, 1.754, 23.612], [9.557, 9.416, 21.6], [6.057, 8.16, 23.188], [2.906, 6.936, 19.514], [4.353, 2.9, 19.484], [2.556, 9.411, 21.601], [5.807, 9.393, 19.497], [9.43, 3.183, 19.672], [5.384, 10.259, 17.652], [0.313, 2.055, 15.964], [0.805, 5.57, 22.096], [9.557, 8.158, 23.183], [0.807, 4.196, 23.568], [0.806, 1.754, 23.614], [1.249, 5.603, 19.939], [2.556, 8.159, 23.188], [2.555, 1.437, 21.796], [4.924, 4.967, 15.265], [6.049, 4.054, 19.53], [9.556, 2.904, 23.196], [6.056, 2.903, 23.194], [8.894, 6.332, 16.521], [8.007, 0.047, 15.168], [7.805, 4.196, 23.57], [0.967, 2.695, 19.552], [2.554, 4.161, 21.612], [3.242, 2.397, 14.792], [1.75, 9.937, 14.652], [4.304, 0.321, 22.082], [0.801, 7.009, 23.618], [6.056, 1.437, 21.8], [4.214, 1.316, 18.12], [0.893, 1.428, 17.689], [7.806, 1.754, 23.616], [2.569, 3.926, 19.427], [7.94, 10.007, 17.025], [2.714, 5.283, 17.818], [9.589, 4.678, 18.409], [0.805, 9.449, 23.554], [1.912, 9.022, 16.497], [7.806, 0.324, 22.082], [7.496, 2.763, 19.54], [6.406, 7.243, 14.896], [7.896, 6.408, 18.294], [2.556, 2.903, 23.192], [6.539, 7.879, 18.06], [9.232, 9.158, 11.988], [1.992, 4.953, 14.994], [7.381, 5.009, 14.509], [2.35, 9.079, 12.842], [3.783, 8.359, 16.174], [5.656, 8.724, 16.3], [5.472, 5.832, 12.754], [4.188, 2.121, 13.092], [7.662, 10.206, 19.9], [2.216, 7.139, 13.397], [0.247, 9.983, 17.314], [6.732, 3.647, 16.07], [0.377, 6.284, 17.816], [8.192, 6.818, 12.484], [1.744, 7.865, 18.223], [1.185, 1.436, 14.273], [2.613, 0.228, 17.511], [9.321, 5.189, 11.886], [6.183, 10.106, 14.955], [4.478, 0.347, 19.932], [8.679, 6.92, 14.696]]}, "run_times": ["melt and quench of 2 cells with the learned potential PET-MAD, 64 runs (166 atoms): 2,356 to 4,833 s each on 4 vCPUs (AMD EPYC, Intel Xeon).", "r²SCAN relaxation, 128 runs (166 atoms): 92 to 1,070 s each on 16 vCPUs (AMD EPYC, Intel Xeon).", "HSE06 single point, 4 runs (166 atoms): 469 to 972 s each on 16 vCPUs (AMD EPYC, Intel Xeon)."]}